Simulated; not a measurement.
{"formula": "BaRhP", "space_group": "Cmce", "property": "optical response and colour of a metal", "method": {"name": "r²SCAN", "program": "dft", "known_error": "In our tests on 21 metals, its reflectance near 633 nm missed the measured one by 4 percentage points in the median, but by 19 to 28 in copper, TiN and AuAl₂, and in an earlier test by 38 in VN."}, "notes": ["The spectrum is that of independent particles, without local fields or spin–orbit coupling. The free electrons' damping isn't calculated, but taken as 0.1 eV. The transitions between bands are smeared by 0.1 eV, and their lifetimes, which would smooth peaks and dips, are left out.", "A reflectance is a flat surface's at normal incidence, and the colour is that of its mirror reflection in daylight. They and ε are means over polarisations. The film is free-standing and has that mean ε, and the sunlight is AM1.5G. The sphere is far smaller than the wavelength, and a value for a range is a mean over photon energy.", "The lowest plasmon is taken as the first energy at which ε₁ rises through zero with an ε₂ under 2, or under 5 if that zero is sharp. The strongest peak of energy loss can lie far higher. Over 8 eV ε₁ often grazes zero, so the plasmon can be many eV wide, and another zero could have counted. Its energy hasn't been tested against measurement."], "structure": {"cell": {"a": 9.906, "b": 7.727, "c": 7.714}, "sites": [["Ba", "8d", 0.1864, 0, 0], ["Rh", "8f", 0, 0.1243, 0.3757], ["P", "8f", 0, 0.1701, 0.6707]], "relaxed_in": "r²SCAN", "starting_structure": "a guess, made by putting other elements into another crystal's structure, and relaxing or resizing it with learned potentials"}, "values": {"unscreened_plasma_energy_of_free_electrons_eV": 2.39, "least_unscreened_plasma_energy_over_polarisations_eV": 1.61, "polarisation_of_plasmon_and_onset": "along b", "lowest_plasmon_eV": 11.58, "interband_onset_eV": null, "reflectance_percent": {"450 nm": 36, "550 nm": 38, "633 nm": 47, "650 nm": 50}, "permittivity_at_633_nm": {"ε1": -0.99, "ε2": 8.1}, "interband_ε2": {"0.5 eV": 33, "0.75 eV": 14, "1 eV": 9.6, "1.25 eV": 13, "1.5 eV": 22, "2 eV": 7.6, "3 eV": 6.0, "5 eV": 5.2}, "plasmonic_quality_−ε1/ε2_at_633_nm": 0.12, "colour_CIELAB": {"L*": 68, "a*": 4, "b*": 3, "C*": 5}, "sunlight_absorbed_by_an_opaque_piece_percent": 57, "daylight_through_a_10_nm_film_percent": 45, "width_of_hyperbolic_range_eV": 0.0, "absorption_of_a_small_sphere_in_water_um2_per_um3": {"400 to 700 nm": 20, "700 to 1350 nm": 4.6}, "mean_interband_ε2_from_800_to_2500_nm": 16}, "ground_state": {"method": "r²SCAN", "program": "dft", "energy_above_hull_meV_per_atom": 0, "magnetic_order": "none"}, "notes_on_the_results": {"notes": ["The free electrons' plasma energy is 2.39 eV (1.6 along a, 2.7 along b and 2.7 along c). The plasmon is given for light polarised along b, where the crystal conducts best. That polarisation's ε₁ first rises through zero at 0.90 eV, but with an ε₂ of 16 that is too damped to count as a plasmon. The lowest zero that is sharp, or has little loss, is the plasmon at 11.58 eV.", "Up to 8 eV, the mean ε₂ of the transitions between bands has local peaks of 22 at 1.5 eV and 8.2 at 3.6 eV. For light polarised along b, the ε₂ of the transitions between bands is already over 1 at 0.3 eV, the lowest energy that is looked at, so no onset is given. A clear window, in which it stays under 1 just above the plasmon, is looked for only where the plasmon lies under 5 eV.", "At 633 nm, by axis, ε is 8.3 + 4.8i along a, −5.6 + 9.7i along b and −5.6 + 9.8i along c. Depending on the polarisation, it reflects 28% along a, 57% along b and 57% along c, a contrast of 29 points.", "Between 0.5 and 5 eV, a small sphere of it in water absorbs with its most prominent peak at 2.04 eV, where its cross-section for each volume is 19 μm² per μm³ and ε is −2.6 + 8.3i for the polarisation that absorbs most. By 5 eV that cross-section has risen further, to 53. The sphere's plasmon needs ε₁ near −3.5 and a small ε₂.", "From 1.56 eV to 2.13 eV, ε₁ is negative for one polarisation and positive for another, and that is the widest of several such stretches. But to count as hyperbolic it has to be larger in size than ε₂ in both, and no such range is 0.05 eV wide. Within that stretch it comes nearest at 1.88 eV, where ε is 8.3 + 4.4i along a, −8.3 + 12i along b and −8.5 + 13i along c."]}, "run_times": {"this_property": ["r²SCAN single point with independent-particle optics (12 atoms, 192 k-points, 96-point k-mesh for the optics, 188 bands, k·p interpolation between the k-points): 2.2 min on 4 vCPUs (AMD EPYC)."]}}